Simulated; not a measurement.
{"formula": "NaAg2Br3", "space_group": "I4/mmm", "property": "refractive index and optical absorption", "method": {"name": "r²SCAN+rVV10 by independent particles, moved to HSE06's gap, without excitons, local fields, phonons or spin–orbit coupling", "program": "dft", "known_error": "In our tests on 54 crystals with direct gaps over 1.2 eV, it missed the refractive index measured below the gap by 3% on average, while Abbe numbers were about a quarter too high, and absorption near the edge was often only half the measured."}, "notes": ["The onsets share the error of HSE06's gap. In our tests on 80 compounds of Cu or Ag, HSE06 missed the measured gap by 0.35 eV on average, and was usually too narrow.", "The remaining notes are on the crystal's structure and ground state.", "r²SCAN+rVV10 puts Cu's and Ag's filled d levels too high, so such a compound's gap is typically 1 to 2 eV too narrow, and can close."], "caution": "Some of these results are doubtful; see the notes after them.", "structure": {"cell": {"a": 4.085, "c": 17.342}, "sites": [["Na", "2a", 0, 0, 0], ["Ag", "4e", 0, 0, 0.3341], ["Br", "2b", 0, 0, 0.5], ["Br", "4e", 0, 0, 0.169]], "relaxed_in": "r²SCAN+rVV10", "starting_structure": "a calculated one from the Alexandria database"}, "values": {"refractive_index_at_long_wavelengths": 2.06, "electronic_permittivity": 4.23, "refractive_index_at_589_nm": 2.12, "refractive_index_at_589_nm_by_polarisation": {"across c": 2.13, "along c": 2.11}, "birefringence_at_long_wavelengths": 0.02, "birefringence_at_589_nm": 0.026, "abbe_number": null, "onset_of_direct_absorption_at_1_per_μm_eV": 4.1, "onset_above_band_gap_eV": 1.66, "onset_of_direct_absorption_at_10_per_μm_eV": 4.31, "direct_absorption_at_589_nm_per_μm": 0, "efficiency_of_an_ideal_solar_cell_0.5_μm_thick_by_direct_absorption_percent": 0.0}, "ground_state": {"method": "r²SCAN+rVV10", "program": "dft", "energy_above_hull_meV_per_atom": 7, "magnetic_order": "none"}, "notes_on_the_results": {"notes": ["Every transition is moved up by 0.80 eV, which makes the least direct gap 4.08 eV, as in HSE06. The band gap in HSE06 is 2.44 eV, and without phonons nothing is absorbed between the two.", "The transition across r²SCAN+rVV10's least direct gap, at Γ, is weak: its Kane energy 2|p|²/m is 0.24 eV, as a mean over polarisations (0.00 across c and 0.71 along c). The first transition at that point whose mean Kane energy is 1 eV or more lies 0.14 eV higher.", "The polarisations' onsets lie close together: their spread, from where one reaches 1 per μm to where all do, is 0.07 eV.", "Up to 11 eV, the mean ε₂, smoothed by 0.1 eV, has peaks of 6.4 at 5.8 eV and 5.3 at 10.4 eV.", "The mean index rises by 0.0525 from 656 to 486 nm, for an Abbe number of 21.4, which doesn't count, since with phonons the crystal would absorb some of that light across its indirect gap.", "Sunlight (AM1.5G) offers 7.0 mA/cm² above the band gap of 2.44 eV, of which a film 500 nm thick on a mirror, with no reflection at its front, absorbs 0.0 by direct transitions. With only the radiative loss of a perfect absorber with that gap, a film's efficiency would be 0.0%. With so indirect a gap a real film also absorbs with a phonon's help, as silicon does, and could be far more efficient.", "The remaining notes are on the crystal's structure and ground state.", "The crystal's relaxation began in space group Imm2 with 6 atoms in the primitive cell, and ended within 0.03 Å of the higher symmetry of space group I4/mmm."]}, "run_times": {"this_property": ["HSE06 single point with band energies (6 atoms, 64 k-points, bands at 5 k-points): 9 s on 16 vCPUs (AMD EPYC).", "r²SCAN+rVV10 single point with independent-particle optics (6 atoms, 147 k-points, 62 bands, k·p interpolation between the k-points): 49 s on 4 vCPUs (Intel Xeon).", "r²SCAN+rVV10 single point with independent-particle optics (6 atoms, 147 k-points, 1 k-point for the optics, 13 empty bands): 32 s on 4 vCPUs (Intel Xeon).", "Together these used 7.8 vCPU-minutes."]}}